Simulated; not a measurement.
{"formula": "Sc2MoAg", "space_group": "P4/mmm", "property": "Bader charges", "method": {"name": "r²SCAN, with Bader's analysis of the density", "program": "our DFT code", "known_error": "In our tests on over 100 crystals, our DFT code's and VASP's mean charges of an element differed by 0.01 e in the median, and by about 0.3 e at most, in perchlorates, where our DFT code's match a calculation with all the electrons."}, "notes": ["A Bader charge is not an oxidation state: in a salt it's usually smaller, and in an alloy it also counts how the atoms share the space.", "Our own script averages the atoms' charges, and gives any maximum of the density on a bond between two like atoms of a non-metal or metalloid to those atoms.", "Electrons between the atoms, as in an electride, count as an atom's unless the density has a maximum there.", "The remaining notes are on the crystal's structure and ground state.", "r²SCAN can give a metal moments that are too large, or that the real one lacks, and can choose the wrong order."], "caution": "The crystal's structure or ground state is in some doubt; see the notes after the results.", "structure": {"cell": {"a": 3.338, "c": 6.849}, "sites": [["Sc", "2g", 0, 0, 0.2331], ["Mo", "1c", 0.5, 0.5, 0], ["Ag", "1d", 0.5, 0.5, 0.5]], "relaxed_in": "r²SCAN", "starting_structure": "a calculated one from the Alexandria database"}, "values": {"mean_charges_e": {"Sc": 1.37, "Mo": -1.53, "Ag": -1.22}, "mean_basin_volumes_Å3": {"Sc": 11.7, "Mo": 26.6, "Ag": 26.3}}, "ground_state": {"method": "r²SCAN", "program": "our DFT code", "energy_above_hull_meV_per_atom": 141, "magnetic_order": "antiferromagnetic"}, "notes_on_the_results": {"notes": ["The remaining notes are on the crystal's structure and ground state.", "In its magnetic order, a distortion strains the crystal by up to 0.5%, which is averaged out in the structure that is given."]}, "run_times": {"this_property": ["Our DFT code, r²SCAN single point with Bader charges (8 atoms, 1,600 k-points, spin-polarised): 34 s on 16 vCPUs (AMD EPYC)."]}}